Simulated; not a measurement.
{"formula": "Tl2TcClF5", "space_group": "I4mm", "property": "magnetic ordering temperature, exchange couplings and magnons", "method": {"name": "r²SCAN fit to collinear orders' energies, with a classical Monte Carlo", "program": "The DFT code and UppASD 6.0.2", "known_error": "On insulators in our tests, it came within a quarter of the measured ordering temperature for 8 of 17, and was mostly too high."}, "notes": ["The couplings are from the energies of collinear orders, with the relaxed crystal held. 14 runs were made, in cells of up to 36 atoms. The k-meshes have 16 to 36 points.", "The magnons are from linear spin-wave theory without anisotropy.", "The Curie–Weiss temperature is much rougher than an ordering temperature, and can have the wrong sign where couplings compete.", "A coupling's neighbours are the number of such pairs that an atom of its first site has, on average.", "With the same couplings, quantum spins S would have mean-field and Curie–Weiss temperatures (S + 1)/S times as large as these classical ones.", "The values leave out spin–orbit coupling.", "The remaining notes are on the crystal's structure and ground state.", "With spin–orbit coupling a gap in r²SCAN is usually too narrow, so it needn't be nearer the real one than the gap without.", "r²SCAN can choose the wrong magnetic order, or give one to a crystal that really has none."], "caution": "The crystal's structure or ground state is in some doubt; see the notes after the results.", "structure": {"cell": {"a": 6.467, "c": 8.357}, "sites": [["Tl", "4b", 0, 0.5, 0], ["Tc", "2a", 0, 0, 0.2481], ["Cl", "2a", 0, 0, 0.9665], ["F", "2a", 0, 0, 0.4794], ["F", "8c", 0.2124, 0.2124, 0.2501]], "relaxed_in": "r²SCAN", "starting_structure": "a calculated one from the Alexandria database"}, "values": {"neel_temperature_K": 4.2, "mean_field_temperature_K": 5.7, "curie_weiss_temperature_K": -7.8, "model_keeps_the_order": true, "magnon_bandwidth_meV": 1.2, "fastest_magnon_speed_km_per_s": 0.73, "slowest_magnon_speed_km_per_s": 0.48, "mean_spins_with_what_they_induce_μB": {"Tc": 3.0}, "chief_couplings": [{"pair": "Tc–Tc", "distance_Å": 6.19, "neighbours": 8, "spins": "opposed", "J_meV": -0.22}, {"pair": "Tc–Tc", "distance_Å": 6.47, "neighbours": 4, "spins": "parallel", "J_meV": -0.06}, {"pair": "Tc–Tc", "distance_Å": 8.36, "neighbours": 2, "spins": "parallel", "J_meV": -0.01}, {"pair": "Tc–Tc", "distance_Å": 9.15, "neighbours": 4, "spins": "parallel", "J_meV": 0.0}]}, "ground_state": {"method": "r²SCAN", "program": "dft", "energy_above_hull_meV_per_atom": 34, "magnetic_order": "antiferromagnetic"}, "notes_on_the_results": {"notes": ["They are fitted to E = −Σ J e·e over pairs of unit vectors, so a positive J favours parallel spins. There are 4 couplings, out to 9.1 Å, which take in those of longer bonds. The fit misses the energies by 0.00 meV per spin, where those energies span 1.8 meV per spin.", "All of one atom's couplings add up to: Tc +1.49 meV. In such a sum each counts as positive where it favours this order. In the model, parallel spins lie 1.8 meV per spin above this order, with the structure held.", "In the model this order is stable against every small turn, so no spiral, canting or other order lies lower.", "The remaining notes are on the crystal's structure and ground state.", "Without a U, the gap in r²SCAN of a compound with moments on an open d shell can be several times too narrow."]}, "run_times": {"this_property": ["r²SCAN single point, 10 runs (spin-polarised): from 22 s (18 atoms, 32 k-points) to 64 s (36 atoms, 16 k-points) on 4 vCPUs (Intel Xeon), summing to 5.7 min.", "r²SCAN single point, 4 runs (36 atoms, spin-polarised): from 13 s (16 k-points) to 31 s (18 k-points) on 16 vCPUs (Intel Xeon), summing to 84 s.", "UppASD, classical Heisenberg Monte Carlo temperature scan with the model's ground state and spin waves (2 spins and 18 couplings per cell, supercells of some thousands of spins): 20 s on 16 vCPUs (AMD EPYC).", "Together these used 51 vCPU-minutes."]}}